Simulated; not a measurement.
{"formula": "Cs2Cu2US4", "space_group": "C2/m", "property": "relaxed structure and formation energy", "method": {"name": "r²SCAN+rVV10", "program": "dft", "known_error": "On compounds of Pa to Cm in our tests, with or without rVV10, it missed over 50 measured formation enthalpies by 0.07 to 0.08 eV per atom and 147 volumes by 2.2% on average. Its competing phases and elements may have used any of our builds. Put on one zero, their energies agreed within 0.13 meV per atom in nine of ten, but about one magnetic run in fifty ended in another state."}, "notes": ["A learned potential took the relaxation's first steps, and DFT finished it. No distortion of lower symmetry was looked for, except any that an order of spins or orbitals brings, so the crystal may be unstable against one.", "The values with spin–orbit coupling rest on a further run, with no atom moved and the spins started along c. All the others leave it out. With Pa to Cm we haven't tested the coupling's effect on the formation energy against measurement, and it can differ much between functionals and between programs.", "The hull is built from a list of measured and predicted phases of these elements, in the same method. Most of those were relaxed by a learned potential and then loosely by DFT, which in a few left the potential's cell as it was.", "In our tests the cohesive energies of 22 transition metals missed by 0.4 eV per atom on average, and a compound carries its elements' errors in proportion.", "In our tests the cohesive energies of Th to Cm missed by up to 1 eV per atom.", "A label such as S1 counts that element's sites, in the structure's order.", "The formation energy is relative to bcc Cs, fcc Cu, α-U and orthorhombic S₈.", "Our list of phases has no other structure of this formula, so none was compared.", "A partly filled 5f shell has several states in r²SCAN, and a calculation can end in one that is up to 0.1 eV per atom above the lowest, with another gap and another ranking of the magnetic orders.", "The moments on uranium are the spins alone, without the orbital moment, which opposes the spin and is usually as large or larger. The real moments on uranium, and their order, may be quite different, or they may vanish.", "Uranium has no stable isotope, so this crystal is radioactive.", "Its gap is called direct or indirect in the zone of the magnetic cell, which is twice as large as the crystal's primitive cell and folds its bands. r²SCAN puts the filled 5f levels of uranium too high and the empty ones too low, so the real gap may be much wider than r²SCAN's.", "With spin–orbit coupling a gap in r²SCAN+rVV10 is usually too narrow, so it needn't be nearer the real one than the gap without.", "r²SCAN+rVV10 can choose the wrong magnetic order, or give one to a crystal that really has none."], "caution": "Some of these results are doubtful; see the notes after them.", "values": {"formation_energy_eV_per_atom": -1.313, "energy_above_hull_meV_per_atom": 0, "cohesive_energy_eV_per_atom": 4.44, "band_gap_eV": 0.54, "gap_is_direct": false, "least_direct_gap_eV": 0.64, "density_g_per_cm3": 5.69, "volume_Å3_per_atom": 24.62, "magnetic_order": "antiferromagnetic", "kind_of_order_is_decided_in_this_method": false, "net_moment_μB_per_formula_unit": 0.0, "formation_energy_with_spin_orbit_eV_per_atom": -1.313, "band_gap_with_spin_orbit_eV": 0.38, "dimensions_of_bonding": 3, "is_polar": false, "nearest_neighbours_Å": {"Cu–S": 2.32, "U–S": 2.69, "Cs–S": 3.42}, "neighbours": {"Cs": "7 S at 3.42 to 3.64 Å", "Cu": "4 S (1 at 2.32 and 3 at 2.38 Å), 2 Cu at 2.82 Å and 2 U at 3.31 Å [CuS₄ tetrahedron, angles 107 to 114°]", "U": "6 S (2 at 2.69 and 4 at 2.75 Å) and 4 Cu at 3.31 Å [US₆ octahedron, angles 87 to 93°]", "S1": "3 Cu at 2.38 Å, 1 U at 2.69 Å and 3 Cs (2 at 3.42 and 1 at 3.64 Å)", "S2": "1 Cu at 2.32 Å, 2 U at 2.75 Å and 4 Cs (2 at 3.46 and 2 at 3.62 Å)"}, "shortest_distances_of_other_pairs_Å": {"Cs–Cu": 3.8, "Cs–Cs": 3.87}, "lowest_mixture_of_other_formulas": [{"formula": "CsCuUS3", "space_group": "Cmcm", "share_of_atoms": 0.667, "formation_energy_eV_per_atom": -1.509, "structure_is_from": "the Materials Project"}, {"formula": "CsCuS", "space_group": "Cmcm", "share_of_atoms": 0.333, "formation_energy_eV_per_atom": -0.892, "structure_is_from": "Alexandria"}], "energy_above_that_mixture_meV_per_atom": -10}, "structure": {"cell": {"a": 14.463, "b": 4.004, "c": 8.055, "beta": 108.22}, "sites": [["Cs", "4i", 0.1404, 0, 0.5599], ["Cu", "4i", 0.3214, 0, 0.0186], ["U", "2a", 0, 0, 0], ["S", "4i", 0.1946, 0, 0.1484], ["S", "4i", 0.4767, 0, 0.2178]], "relaxed_in": "r²SCAN+rVV10", "before_relaxation": {"source": "a calculated one from the Alexandria database", "space_group": "C2/m", "cell": {"a": 14.626, "b": 4.024, "c": 8.174, "beta": 108.24}, "sites": [["Cs", "4i", 0.1401, 0, 0.566], ["Cu", "4i", 0.3227, 0, 0.0184], ["U", "2a", 0, 0, 0], ["S", "4i", 0.1938, 0, 0.1464], ["S", "4i", 0.4781, 0, 0.2139]]}}, "notes_on_the_results": {"notes": ["Through its 4 S, Cu shares edges with 2 Cu and 2 U, and corners with 2 Cu (Cu–S–Cu 114°) and 1 U. Through its 6 S, U shares edges with 4 Cu and 2 U, and corners with 2 Cu. That count leaves out Cs.", "The magnetic order is undecided, since the lowest states are too close to rank with confidence.", "The gap depends on the order: in r²SCAN+rVV10 and on the same k-points, another state, with a net moment of 2.0 μB per formula unit, has a gap that is 0.08 eV narrower.", "Spin–orbit coupling changes the gap by at most a third, and on average narrows the direct gaps by under a third of the least one, so the bands are taken not to be inverted by it."]}, "run_times": {"relaxation_and_ground_state": ["The learned potential PET-OMat, first guess at the structure, which DFT may not use (9 atoms): 10 s on 4 vCPUs (AMD EPYC).", "r²SCAN+rVV10 single point, 6 runs (9 atoms): from 11 s (60 k-points, light settings) to 26 s (48 k-points, spin-polarised) on 4 vCPUs (Intel Xeon), summing to 1.9 min.", "r²SCAN+rVV10 single point, 10 runs (spin-polarised): from 6 s (18 atoms, 36 k-points, light settings) to 92 s (36 atoms, 36 k-points, light settings) on 16 vCPUs, summing to 3.4 min.", "r²SCAN+rVV10 relaxation (9 atoms, 200 k-points, spin-polarised, 7 steps): 3.5 min on 16 vCPUs (Intel Xeon).", "r²SCAN+rVV10 single point with band energies, 4 runs (18 atoms, spin-polarised): from 19 s (24 k-points, bands at 11 k-points) to 71 s (100 k-points, bands at 115 k-points) on 16 vCPUs (Intel Xeon), summing to 2.6 min.", "r²SCAN+rVV10+SOC single point with band energies, 2 runs (18 atoms, 24 k-points): 5.5 min (bands at 11 k-points) and 34 min (with a search for the band edges over many further k-points) on 16 vCPUs (Intel Xeon).", "Together these used 13 vCPU-hours."]}}